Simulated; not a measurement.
{"property": "adsorption energy", "adsorbate": "CF2", "adsorbate_name": "difluorocarbene", "adsorbate_formula": "CF2", "surface": "bare cubic TaN(100), distorted", "series": ["Adsorption of CFx on bare cubic TaN(100), distorted, changing the number of F", "Adsorption of CF2 on the bare (100) faces of cubic nitrides and carbides, changing the compound"], "definition": "The energy of the slab with one adsorbate, less those of the relaxed clean slab and the free adsorbate, so that a negative one means binding. It has no zero-point, thermal or spin–orbit term.", "method": "Plane-wave PAW DFT, with a dipole correction and Gaussian smearing of 0.2 eV, extrapolated to none. r²SCAN+rVV10 relaxed the slabs at a cutoff of 570 eV with a Γ-centred 3×3 mesh. rev-vdW-DF2 and vdW-DF2 each relaxed the lowest structure and its references again, with no search of its own (so a looser form may be lower in it) and with the slab scaled to its own lattice, at 510 eV (570 for vdW-DF2). The free adsorbate is in a box, at Γ with 0.01 eV of smearing. The DFT code's cutoffs are the middle of a smooth edge, and its single points have its search for lower electronic states. The slab's runs have no spin.", "slab": "The slab was cut from the bulk crystal, with 3 atomic layers. The lowest is held at the bulk's places. The best arrangements from annealing with the learned potential PET-MAD-S were at most 0.01 eV lower in DFT. Its cell has 48 Ta and 48 N, and one adsorbate on one side, which is 0.65 per nm².", "search": "The learned potential PET-MAD with D3 and another learned potential proposed poses from 208 starts and 24 further moves. DFT took a few steps in 13 trials, and went on to relax 5. The search was for the whole molecule, and didn't look for its reactions, whose products may lie much lower. Starts were put in contact, so a barrier may lie between the gas and a structure here.", "known_errors": "Against 5 measured energies of small molecules on RuO₂, IrO₂ and TiN, r²SCAN+rVV10 failed our check. It missed them by 0.47 eV on average (41% of their mean), mostly binding too strongly. The other methods' errors in the energies were 31% in rev-vdW-DF2, 17% in vdW-DF2 and 36% in RPBE. None of those adsorbates had F. Against the RPA on its own structures, on Cu, Ru, Mo and TiN, r²SCAN+rVV10 bound molecules more strongly by 0.42 eV on average (44%, in 38 cases), and atoms and radicals by 0.45 eV (12%, in 17). rev-vdW-DF2 did so by 21% and 13%. In 70 random cases, two searches that were at least as thorough as this one differed by over 0.05 eV in five (by up to 1.2 eV, or about 50%), and in a sixth only one of them found a minimum with the molecule whole. So a lower structure is missed in a few per cent or more. In 25 cases, 1.3 to 2 times the area moved the energy by 0.02 eV on average (1%), and 0.19 at most. On ten metallic faces two more held layers moved CO's and O's energies by 0.06 eV on average (2%), and by 0.13 at most. ", "notes": ["Real cubic TaN has vacancies. This perfect, thin slab distorts, which lifts one top N in four and lowers the energy by about 0.17 eV for each top Ta. That pattern is this cell's, not a measured one, and an adsorbate can change it.", "The energies here count from a higher, metastable form."], "adsorption_energy_eV": {"r²SCAN+rVV10": -2.53, "rev-vdW-DF2": -2.26, "vdW-DF2": -2.22}, "agreement": "The 3 functionals agree on the sign. They span 0.31 eV, or 12% of r²SCAN+rVV10's value.", "lower_product_from_another_start": {"about": "So in r²SCAN+rVV10 the whole adsorbate is at best metastable. The barrier to this wasn't calculated and may be high, and other products may lie lower.", "binding": "It is split into C (bonded to the surface's N and Ta) and 2 × F (bonded to the surface's Ta). Within the adsorbate 2 C–F bonds opened. Within the slab 3 Ta–N bonds opened.", "energy_from_the_same_zero_eV": {"r²SCAN+rVV10": -7.84, "rev-vdW-DF2": -7.15, "vdW-DF2": null}, "why_null": {"vdW-DF2": "In that functional the slab distorted far from the adsorbate, so its energy isn't that of binding alone."}}, "in_r²SCAN+rVV10": {"geometry": {"about": "A bond here is a distance within 0.4 Å of the sum of two covalent radii, or 0.3 Å with H.", "binding": "Its C is bonded to 2 Ta of the surface.", "bonds_to_the_surface": {"adsorbate C (which had bonds to 2 F) to surface Ta (which had 5 N among its neighbours)": {"ang": [2.25, 2.25], "bond_index_ICOBI": [0.74, 0.74]}}, "height_of_its_lowest_C_over_the_outermost_N_ang": 1.72, "its_most_changed_bonds_free_and_adsorbed_ang": {"C–F": [[1.305, 1.394], [1.305, 1.386]]}, "angles_free_and_adsorbed_deg": {"at its bonded C": [[104.5], [103.9]]}, "largest_move_in_the_slab_but_for_H_ang": {"N": 0.4}, "shortest_distance_to_its_periodic_images_ang": 10.23}, "parts_of_the_energy_eV": {"straining_the_slab": 0.92, "straining_the_adsorbate": 0.28, "joining_the_two_in_those_shapes": -3.73}, "rVV10's_term_within_the_whole_eV": -0.16, "bader_charges_e": {"net_on_the_adsorbate's_atoms": -0.92, "at_its_closest_bonds_before_and_after": {"adsorbate C (which had bonds to 2 F)": [1.37, 0.47], "surface Ta (which had 5 N among its neighbours)": [1.81, 1.87]}}, "dipole_of_the_free_adsorbate_debye": 0.68, "work_function_clean_and_covered_eV": [3.35, 3.97], "d_band_centre_of_the_clean_site_from_the_fermi_level_eV": {"Ta": 0.54}, "vibrations": {"about": "Harmonic and unscaled. The slab is fixed. Modes against the surface are rough, and those under 100 cm⁻¹ aren't listed.", "free_per_cm": [1214, 1086, 669], "adsorbed_per_cm": [1005, 911, 561, 410, 287, 259, 145, 120], "change_of_zero_point_energy_on_adsorption_eV": 0.05}, "structure": {"about": "In Å, from the slab's nearest atom, with z along the outward normal.", "cell_ang": [[12.409, 0.0, 0.0], [0.0, 12.409, 0.0], [0.0, 0.0, 22.0]], "adsorbate": ["C 0.14 1.36 1.78", "F 1.30 1.37 2.55", "F -0.88 1.36 2.72"], "nearest_atoms_of_the_slab": ["Ta 0.00 0.00 0.00", "Ta 0.00 2.73 0.00", "N -1.73 1.36 0.08", "N 1.74 1.37 -0.23", "Ta 3.28 -0.29 -0.26", "Ta 3.28 3.02 -0.26", "N -1.44 4.45 0.09", "N -1.44 -1.72 0.09", "N 1.63 4.46 -0.11", "N 1.63 -1.73 -0.11"]}}, "as_the_other_functionals_relaxed_it": {"rev-vdW-DF2": {"lattice_longer_by_percent": 0.4, "bond_from_its_C_to_Ta_ang": 2.27}, "vdW-DF2": {"lattice_longer_by_percent": 2.9, "bond_from_its_C_to_Ta_ang": 2.27, "clean_slab's_largest_move_from_r²SCAN+rVV10's_scaled_one_ang": 0.5, "note": "Relaxed again without the adsorbate, its slab ended 0.04 eV below its first form in this functional, and its energies count from that lower one."}}, "orbital_levels_from_the_vacuum_eV": {"about": "An empty level within 1.2 eV of the vacuum is left out.", "r²SCAN+rVV10": {"free_adsorbate": {"highest_filled": -7.59, "lowest_empty": -3.33}}}, "runs_below": "They are those on the slab with its adsorbate, and any that ran out of memory. The references' had like inputs, and are left out with their warnings. The first steps were stopped after six on purpose, which the DFT code can call a failure.", "run_times": ["run in the DFT code that needed more memory, 20 runs: 117 to 533 s each on 8 vCPUs (AMD EPYC, Intel Xeon).", "relaxations with a learned potential, and not DFT (99 atoms): 43 s on one shared H100.", "search for poses with the learned potential PET-MAD-S 1.6.0 and D3 (99 atoms): 712 s on 16 vCPUs (AMD EPYC).", "r²SCAN+rVV10 first steps from several poses in the DFT code, 4 runs (99 atoms): 1,124 to 2,040 s each on 16 vCPUs (AMD EPYC).", "r²SCAN+rVV10 relaxation, 5 runs (99 atoms): 328 to 1,493 s each on 16 vCPUs (AMD EPYC, Intel Xeon).", "r²SCAN+rVV10 forces at displaced structures, for vibrations, in the DFT code (99 atoms): 2,837 s on 16 vCPUs (AMD EPYC).", "r²SCAN+rVV10 single point, 2 runs (99 atoms): 488 to 1,009 s each on 16 vCPUs (AMD EPYC).", "rev-vdW-DF2 relaxation, 2 runs (99 atoms): 344 to 434 s each on 16 vCPUs (AMD EPYC).", "rev-vdW-DF2 single point, 2 runs (99 atoms): 134 to 163 s each on 16 vCPUs (AMD EPYC).", "vdW-DF2 relaxation, 2 runs (99 atoms): 575 to 782 s each on 16 vCPUs (AMD EPYC).", "vdW-DF2 single point, 2 runs (99 atoms): 176 to 179 s each on 16 vCPUs (AMD EPYC)."]}